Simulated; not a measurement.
{"formula": "Ba2AuGe", "space_group": "P2_1/m", "property": "relaxed structure and formation energy", "method": {"name": "r²SCAN", "program": "dft", "known_error": "On alloys and other crystals with few anions or none in our tests, it missed measured formation enthalpies by 0.05 eV per atom and volumes by 1.5% on average. Its competing phases and elements may have used any of our builds. Put on one zero, their energies agreed within 0.13 meV per atom in nine of ten, but about one magnetic run in fifty ended in another state."}, "notes": ["A learned potential took the relaxation's first steps, and DFT finished it. No distortion of lower symmetry was looked for, except any that an order of spins or orbitals brings, so the crystal may be unstable against one.", "The values with spin–orbit coupling rest on a further run, with no atom moved. All the others leave it out.", "The hull is built from a list of measured and predicted phases of these elements, in the same method. Most of those were relaxed by a learned potential and then loosely by DFT, which in a few left the potential's cell as it was.", "In our tests the cohesive energies of 22 transition metals missed by 0.4 eV per atom on average, and a compound carries its elements' errors in proportion.", "The states at the Fermi level are averaged over about 0.1 eV.", "A label such as Ba1 counts that element's sites, in the structure's order.", "The formation energy is relative to bcc Ba, fcc Au and diamond Ge.", "Our list of phases has no other structure of this formula, so none was compared."], "values": {"formation_energy_eV_per_atom": -0.68, "energy_above_hull_meV_per_atom": 74, "cohesive_energy_eV_per_atom": 3.52, "band_gap_eV": 0.0, "states_at_fermi_level_per_eV_per_atom": 0.62, "unenhanced_sommerfeld_coefficient_mJ_per_K2_per_mol_of_atoms": 1.47, "density_g_per_cm3": 6.68, "volume_Å3_per_atom": 33.81, "magnetic_order": "none", "formation_energy_with_spin_orbit_eV_per_atom": -0.684, "band_gap_with_spin_orbit_eV": 0.0, "states_at_fermi_level_with_spin_orbit_per_eV_per_atom": 0.62, "dimensions_of_bonding": 3, "is_polar": false, "nearest_neighbours_Å": {"Au–Ge": 2.76, "Ba–Au": 3.31}, "neighbours": {"Ba1": "3 Au (1 at 3.34 and 2 at 3.52 Å), 4 Ge (1 at 3.41, 1 at 3.49 and 2 at 3.52 Å) and 6 Ba (2 at 4.13, 2 at 4.25 and 2 at 4.32 Å)", "Ba2": "4 Au (1 at 3.31, 2 at 3.49 and 1 at 3.70 Å), 3 Ge (1 at 3.39 and 2 at 3.50 Å) and 6 Ba (2 at 4.10, 2 at 4.24 and 2 at 4.25 Å)", "Au": "2 Ge at 2.76 Å (119° apart) and 7 Ba at 3.31 to 3.70 Å", "Ge": "2 Au at 2.76 Å (119° apart) and 7 Ba at 3.39 to 3.52 Å"}, "lowest_mixture_of_other_formulas": [{"formula": "BaAu", "space_group": "Pnma", "share_of_atoms": 0.5, "formation_energy_eV_per_atom": -0.789, "structure_is_from": "the Materials Project"}, {"formula": "BaGe", "space_group": "Cmcm", "share_of_atoms": 0.5, "formation_energy_eV_per_atom": -0.719, "structure_is_from": "the Materials Project"}], "energy_above_that_mixture_meV_per_atom": 74}, "structure": {"cell": {"a": 6.437, "b": 4.763, "c": 9.282, "beta": 108.11}, "sites": [["Ba", "2e", 0.2064, 0.25, 0.424], ["Ba", "2e", 0.713, 0.25, 0.9334], ["Au", "2e", 0.176, 0.25, 0.7772], ["Ge", "2e", 0.6503, 0.25, 0.2829]], "relaxed_in": "r²SCAN", "before_relaxation": {"source": "a calculated one from the Alexandria database", "space_group": "P2_1/m", "cell": {"a": 6.484, "b": 4.796, "c": 9.373, "beta": 108.01}, "sites": [["Ba", "2e", 0.2089, 0.25, 0.4248], ["Ba", "2e", 0.7122, 0.25, 0.9324], ["Au", "2e", 0.1717, 0.25, 0.7778], ["Ge", "2e", 0.6509, 0.25, 0.2827]]}}, "notes_on_the_results": {"notes": ["No moments survive from a start with parallel spins."]}, "run_times": {"relaxation_and_ground_state": ["The learned potential PET-MAD, first guess at the structure, which DFT may not use (8 atoms): 12 s on 4 vCPUs (AMD EPYC).", "r²SCAN single point, 3 runs (8 atoms): from 7 s (120 k-points, light settings) to 17 s (36 k-points, spin-polarised) on 4 vCPUs, summing to 35 s.", "r²SCAN single point (8 atoms, 336 k-points): 7 s on 16 vCPUs (AMD EPYC).", "r²SCAN relaxation (8 atoms, 150 k-points, 5 steps): 16 s on 16 vCPUs (Intel Xeon).", "r²SCAN single point with band energies (8 atoms, 168 k-points, bands at 256 k-points): 23 s on 16 vCPUs (Intel Xeon).", "r²SCAN single point with density of states (8 atoms, 80 k-points, 640-point k-mesh for the density of states): 14 s on 16 vCPUs (Intel Xeon).", "r²SCAN+SOC single point with density of states (8 atoms, 80 k-points, 640-point k-mesh for the density of states): 52 s on 16 vCPUs (Intel Xeon).", "Together these used 33 vCPU-minutes."]}}